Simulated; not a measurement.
{"formula": "Ca2Rh3PtAs4", "space_group": "P-4m2", "property": "relaxed structure and formation energy", "method": {"name": "r²SCAN", "program": "dft", "known_error": "On compounds other than oxides and halides in our tests, it missed measured formation enthalpies by 0.06 eV per atom and volumes by 1.6% on average. Its competing phases and elements may have used any of our builds. Put on one zero, their energies agreed within 0.13 meV per atom in nine of ten, but about one magnetic run in fifty ended in another state."}, "notes": ["A learned potential took the relaxation's first steps, and DFT finished it. No distortion of lower symmetry was looked for, except any that an order of spins or orbitals brings, so the crystal may be unstable against one.", "The values with spin–orbit coupling rest on a further run, with no atom moved and the spins started along c. All the others leave it out.", "The hull is built from a list of measured and predicted phases of these elements, in the same method. Most of those were relaxed by a learned potential and then loosely by DFT, which in a few left the potential's cell as it was.", "In our tests the cohesive energies of 22 transition metals missed by 0.4 eV per atom on average, and a compound carries its elements' errors in proportion.", "The states at the Fermi level are averaged over about 0.1 eV.", "A label such as Rh1 counts that element's sites, in the structure's order.", "Our list of phases has no other structure of this formula, so none was compared.", "The magnetic orders were compared without spin–orbit coupling, which is strong on Rh, and can change which is lowest."], "caution": "Some of these results are doubtful; see the notes after them.", "values": {"formation_energy_eV_per_atom": -0.806, "energy_above_hull_meV_per_atom": 98, "cohesive_energy_eV_per_atom": 4.57, "band_gap_eV": 0.0, "states_at_fermi_level_per_eV_per_atom": 0.56, "unenhanced_sommerfeld_coefficient_mJ_per_K2_per_mol_of_atoms": 1.31, "density_g_per_cm3": 8.06, "volume_Å3_per_atom": 18.21, "magnetic_order": "ferromagnetic", "kind_of_order_is_decided_in_this_method": false, "net_moment_μB_per_formula_unit": 0.6, "formation_energy_with_spin_orbit_eV_per_atom": -0.8, "band_gap_with_spin_orbit_eV": 0.0, "states_at_fermi_level_with_spin_orbit_per_eV_per_atom": 0.58, "dimensions_of_bonding": 3, "is_polar": false, "nearest_neighbours_Å": {"Rh–As": 2.41, "Pt–As": 2.55, "Ca–As": 3.23}, "neighbours": {"Ca": "8 As (4 at 3.23 and 4 at 3.25 Å)", "Rh1": "4 As at 2.55 Å and 4 Pt at 3.03 Å [RhAs₄ tetrahedron, angles 107 to 115°]", "Rh2": "5 As (1 at 2.41 and 4 at 2.44 Å) [distorted RhAs₅ square pyramid]", "Pt": "4 As at 2.55 Å and 4 Rh at 3.03 Å [PtAs₄ tetrahedron, angles 107 to 115°]", "As1 and As2": "4 Rh at 2.44 Å and 4 Ca at 3.23 Å", "As3": "3 Rh (1 at 2.41 and 2 at 2.55 Å), 2 Pt at 2.55 Å and 4 Ca at 3.25 Å"}, "shortest_distances_of_other_pairs_Å": {"Ca–Rh": 3.28, "Ca–Pt": 3.33, "Rh–Rh": 3.83}, "lowest_mixture_of_other_formulas": [{"formula": "Ca5Rh19As12", "space_group": "P-62m", "share_of_atoms": 0.465, "formation_energy_eV_per_atom": -0.804, "structure_is_by_analogy": true}, {"formula": "CaPtAs", "space_group": "I4_1md", "share_of_atoms": 0.3, "formation_energy_eV_per_atom": -1.153, "structure_is_from": "Alexandria"}, {"formula": "RhAs2", "space_group": "P2_1/c", "share_of_atoms": 0.165, "formation_energy_eV_per_atom": -0.568, "structure_is_from": "the Materials Project"}, {"formula": "CaAs", "space_group": "P-62m", "share_of_atoms": 0.071, "formation_energy_eV_per_atom": -1.288, "structure_is_from": "the Materials Project"}], "energy_above_that_mixture_meV_per_atom": 98}, "structure": {"cell": {"a": 4.288, "c": 9.902}, "sites": [["Ca", "2g", 0, 0.5, 0.2567], ["Rh", "1a", 0, 0, 0], ["Rh", "2g", 0, 0.5, 0.6183], ["Pt", "1b", 0.5, 0.5, 0], ["As", "1c", 0.5, 0.5, 0.5], ["As", "1d", 0, 0, 0.5], ["As", "2g", 0, 0.5, 0.8615]], "relaxed_in": "r²SCAN", "before_relaxation": {"source": "a calculated one from the Alexandria database", "space_group": "P-4m2", "cell": {"a": 4.301, "c": 10.087}, "sites": [["Ca", "2g", 0, 0.5, 0.2552], ["Rh", "1a", 0, 0, 0], ["Rh", "2g", 0, 0.5, 0.6235], ["Pt", "1b", 0.5, 0.5, 0], ["As", "1c", 0.5, 0.5, 0.5], ["As", "1d", 0, 0, 0.5], ["As", "2g", 0, 0.5, 0.8631]]}}, "notes_on_the_results": {"notes": ["Through its 8 As, Ca shares faces with 4 Ca and 5 Rh, edges with 4 Ca, 2 Rh and 2 Pt, and corners with 4 Ca, 8 Rh and 4 Pt. Through its 4 As, Rh1 shares edges with 4 Ca and 4 Pt, and corners with 8 Ca and 8 Rh (Rh–As–Rh 115 to 123°). Through its 5 As, Rh2 shares faces with 5 Ca, edges with 4 Rh, and corners with 4 Ca, 6 Rh (Rh–As–Rh 123°) and 2 Pt. Through its 4 As, Pt shares edges with 4 Ca and 4 Rh, and corners with 8 Ca, 4 Rh and 4 Pt (Pt–As–Pt 115°).", "The formation energy is relative to fcc Ca, fcc Rh, fcc Pt and black As (not its usual form).", "The magnetic order is undecided, since the lowest states are too close to rank with confidence. DFT often gives a metal weak moments that the real one lacks, so this one's may not be real."]}, "run_times": {"relaxation_and_ground_state": ["The learned potential PET-MAD, first guess at the structure, which DFT may not use (10 atoms): 12 s on 4 vCPUs (Intel Xeon).", "r²SCAN single point, 6 runs (10 atoms): from 15 s (192 k-points, light settings) to 37 s (200 k-points, spin-polarised, light settings) on 4 vCPUs (Intel Xeon), summing to 2.9 min.", "r²SCAN single point, 7 runs (spin-polarised): from 15 s (20 atoms, 96 k-points, light settings) to 50 s (40 atoms, 49 k-points, light settings) on 16 vCPUs, summing to 3.2 min.", "r²SCAN relaxation (10 atoms, 216 k-points, spin-polarised, 5 steps): 24 s on 16 vCPUs (Intel Xeon).", "r²SCAN single point, 2 runs (20 atoms, spin-polarised, light settings): 69 s (96 k-points) and 70 s (128 k-points) on 16 vCPUs (AMD EPYC).", "r²SCAN single point with band energies (10 atoms, 512 k-points, bands at 126 k-points, spin-polarised): 28 s on 16 vCPUs (AMD EPYC).", "r²SCAN single point with density of states (10 atoms, 147 k-points, 1,176-point k-mesh for the density of states, spin-polarised): 21 s on 16 vCPUs (AMD EPYC).", "r²SCAN+SOC single point with density of states (10 atoms, 147 k-points, 1,176-point k-mesh for the density of states): 44 s on 16 vCPUs (AMD EPYC).", "Together these used 2.2 vCPU-hours."]}}